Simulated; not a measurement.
{"formula": "Cs5Au2HCl", "space_group": "Cmcm", "property": "electric field gradients and quadrupole couplings", "method": {"name": "r²SCAN+rVV10", "program": "dft", "known_error": "These runs use's own PAW data, which differ from the ground state's."}, "notes": ["The gradients are for atoms at rest. Vzz is the tensor's principal value of largest size. A coupling is the size of eQVzz/h, for the isotope's tabulated quadrupole moment Q (Stone, IAEA, INDC(NDS)-0833, 2021). A site's number counts its element's sites in the structure's order.", "Spin–orbit coupling is left out, which can move the gradients at and beside Au. In our tests it moved some heavy elements' by next to nothing, and Bi's in Bi₂Se₃ by over half.", "Our tests had no ²H."], "caution": "Some of these results are doubtful; see the notes after them.", "values": {"sites": {"Cs1": {"Vzz_1e21_V_per_m2": -6.56, "asymmetry": 0.58, "isotope": "133Cs", "quadrupole_coupling_size_MHz": 0.544, "highest_NQR_line_MHz": 0.112}, "Cs2": {"Vzz_1e21_V_per_m2": 4.56, "asymmetry": 0.63, "isotope": "133Cs", "quadrupole_coupling_size_MHz": 0.378, "highest_NQR_line_MHz": 0.078}, "Cs3": {"Vzz_1e21_V_per_m2": -10.5, "asymmetry": 0.87, "isotope": "133Cs", "quadrupole_coupling_size_MHz": 0.87, "highest_NQR_line_MHz": 0.171}, "Cs4": {"Vzz_1e21_V_per_m2": -5.44, "asymmetry": 0.32, "isotope": "133Cs", "quadrupole_coupling_size_MHz": 0.451, "highest_NQR_line_MHz": 0.096}, "Au": {"Vzz_1e21_V_per_m2": 9.9, "asymmetry": 0.81, "Vzz_axis": "towards a neighbouring Cs", "isotope": "197Au", "quadrupole_coupling_size_MHz": 131, "highest_NQR_line_MHz": 72.2}, "H": {"Vzz_1e21_V_per_m2": 0.09, "asymmetry": 0.06, "isotope": "2H", "quadrupole_coupling_size_MHz": 0.0065, "highest_NQR_line_MHz": 0.005}, "Cl": {"Vzz_1e21_V_per_m2": -0.89, "asymmetry": 0.01, "isotope": "35Cl", "quadrupole_coupling_size_MHz": 1.76, "highest_NQR_line_MHz": 0.881}}}, "structure": {"cell": {"a": 5.59, "b": 19.64, "c": 12.729}, "sites": [["Cs", "4a", 0, 0, 0], ["Cs", "4c", 0, 0.1296, 0.25], ["Cs", "4c", 0, 0.4707, 0.25], ["Cs", "8f", 0, 0.1951, 0.5953], ["Au", "8f", 0, 0.3856, 0.5606], ["H", "4c", 0, 0.9408, 0.25], ["Cl", "4c", 0, 0.2962, 0.25]], "relaxed_in": "r²SCAN+rVV10", "starting_structure": "a calculated one from the Alexandria database"}, "ground_state": {"method": "r²SCAN+rVV10", "program": "dft", "energy_above_hull_meV_per_atom": 63, "magnetic_order": "none"}, "notes_on_the_results": {"notes": ["By Löwdin's projections in the DFT code, Au's d orbitals hold 9.81 electrons, and dxy + dx²−y² − (dxz + dyz)/2 − dz² is 0.00, with z along the axis of Vzz. These counts move charge from anions to cations, so they compare only between sites with like neighbours, and to about 0.03 electron. A positive imbalance makes Vzz more positive, but uneven p orbitals, which aren't counted, often outweigh it.", "The gradient at Au is less sure than the known error says. Those of linear gold(I) were 11 to 38% too small, and those of square-planar gold(III) up to 1.9 mm/s off, most of all where the measured one is near zero.", "At Cs1, Cs2, Cs3, Cs4, H and Cl, a coarser mesh of k-points may change the gradient by up to a quarter, or by 0.04 × 10²¹ V/m² where it is small.", "Where the asymmetry is near 1, Vzz's sign and axis say little.", "The remaining notes are on the crystal's structure and ground state.", "The crystal's relaxation began in space group Cmc2_1 with 18 atoms in the primitive cell, and ended within 0.03 Å of the higher symmetry of space group Cmcm."]}, "run_times": {"this_property": ["r²SCAN+rVV10 single point with electric field gradients (18 atoms, 288 k-points): 6.3 min on 4 vCPUs (Intel Xeon).", "r²SCAN+rVV10 single point with electric field gradients on a coarser k-mesh as a check (18 atoms, 144 k-points): 3.1 min on 4 vCPUs (Intel Xeon).", "r²SCAN+rVV10 single point (18 atoms, 144 k-points): 62 s on 16 vCPUs (Intel Xeon).", "Together these used 54 vCPU-minutes."]}}